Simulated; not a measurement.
{"formula": "PaI4Cl", "space_group": "I4/m", "property": "relaxed structure and formation energy", "method": {"name": "r²SCAN+rVV10", "program": "dft", "known_error": "On compounds of Pa to Cm in our tests, with or without rVV10, it missed over 50 measured formation enthalpies by 0.07 to 0.08 eV per atom and 147 volumes by 2.2% on average. Its competing phases and elements may have used any of our builds. Put on one zero, their energies agreed within 0.13 meV per atom in nine of ten, but about one magnetic run in fifty ended in another state."}, "notes": ["The values with spin–orbit coupling rest on a further run, with no atom moved. All the others leave it out. With Pa to Cm we haven't tested the coupling's effect on the formation energy against measurement, and it can differ much between functionals and between programs.", "The hull is built from a list of measured and predicted phases of these elements, in the same method. Most of those were relaxed by a learned potential and then loosely by DFT, which in a few left the potential's cell as it was.", "In our tests the cohesive energies of Th to Cm missed by up to 1 eV per atom.", "Our list of phases has no other structure of this formula, so none was compared.", "Few compounds of Pa have been made, so a missing competing phase is likelier than usual.", "Protactinium has no stable isotope, so this crystal is radioactive.", "Where empty 5f levels set the gap, that in r²SCAN+rVV10 can be far narrower than a hybrid functional's, and we haven't tested it against measurement.", "With spin–orbit coupling a gap in r²SCAN+rVV10 is usually too narrow, so it needn't be nearer the real one than the gap without."], "values": {"formation_energy_eV_per_atom": -1.226, "energy_above_hull_meV_per_atom": 32, "cohesive_energy_eV_per_atom": 3.56, "band_gap_eV": 1.38, "gap_is_direct": false, "least_direct_gap_eV": 1.45, "density_g_per_cm3": 5.09, "volume_Å3_per_atom": 42.12, "magnetic_order": "none", "formation_energy_with_spin_orbit_eV_per_atom": -1.237, "band_gap_with_spin_orbit_eV": 1.16, "least_direct_gap_with_spin_orbit_eV": 1.23, "dimensions_of_bonding": 1, "is_polar": false, "nearest_neighbours_Å": {"Pa–Cl": 2.7, "Pa–I": 2.89}, "neighbours": {"Pa": "2 Cl at 2.70 Å and 4 I at 2.89 Å [PaCl₂I₄ octahedron]", "I": "1 Pa at 2.89 Å", "Cl": "2 Pa at 2.70 Å (180° apart)"}, "lowest_mixture_of_other_formulas": [{"formula": "PaI5", "space_group": "P-1", "share_of_atoms": 0.8, "formation_energy_eV_per_atom": -1.032, "structure_is_by_analogy": true}, {"formula": "PaCl5", "space_group": "C2/c", "share_of_atoms": 0.2, "formation_energy_eV_per_atom": -2.158, "structure_is_from": "the Materials Project"}], "energy_above_that_mixture_meV_per_atom": 32}, "structure": {"cell": {"a": 9.681, "c": 5.392}, "sites": [["Pa", "2a", 0, 0, 0], ["I", "8h", 0.0843, 0.2859, 0], ["Cl", "2b", 0, 0, 0.5]], "relaxed_in": "r²SCAN+rVV10", "before_relaxation": {"source": "a calculated one from the Alexandria database", "space_group": "I4/m", "cell": {"a": 10.928, "c": 5.415}, "sites": [["Pa", "2a", 0, 0, 0], ["I", "8h", 0.0697, 0.256, 0], ["Cl", "2b", 0, 0, 0.5]]}}, "notes_on_the_results": {"notes": ["DFT reaches this structure both by itself and after a learned potential has taken the relaxation's first steps. No distortion of lower symmetry was looked for, except any that an order of spins or orbitals brings, so the crystal may be unstable against one.", "Through its 4 I and 2 Cl, Pa shares corners with 2 Pa (Pa–Cl–Pa 180°).", "The strongest bonds, judged by their lengths, form chains, and the shortest contact between those is I–I at 4.15 Å.", "The formation energy is relative to tetragonal Pa, solid I₂ and Cl₂ molecules.", "No moments survive from a start with parallel spins.", "The band gap is indirect, from a point near k = (0.65, 0.06, 0) to the zone-boundary point k = (0.5, 0, 0.5). The least direct gap lies at a point near k = (0.65, 0.06, 0). Here k is in the reciprocal axes of the conventional cell."]}, "run_times": {"relaxation_and_ground_state": ["The learned potential PET-MAD, first guess at the structure, which DFT may not use (6 atoms): 18 s on 4 vCPUs (AMD EPYC).", "r²SCAN+rVV10 single point, 3 runs (6 atoms): from 8 s (24 k-points) to 16 s (45 k-points, spin-polarised) on 4 vCPUs (Intel Xeon), summing to 36 s.", "r²SCAN+rVV10 relaxation, 3 runs (6 atoms): from 12 s (24 k-points, 4 steps) to 18 s (32 k-points, 7 steps) on 4 vCPUs (Intel Xeon), summing to 46 s.", "r²SCAN+rVV10 relaxation (6 atoms, 160 k-points, 2 steps): 8 s on 16 vCPUs (Intel Xeon).", "r²SCAN+rVV10 single point with band energies, 3 runs (6 atoms, 45 k-points): from 12 s (bands at 22 k-points) to 16 s (bands at 42 k-points) on 4 vCPUs (Intel Xeon), summing to 43 s.", "r²SCAN+rVV10+SOC single point with band energies (6 atoms, 24 k-points, bands at 10 k-points): 21 s on 4 vCPUs (Intel Xeon).", "r²SCAN+rVV10+SOC single point with band energies (6 atoms, 24 k-points, with a search for the band edges over many further k-points): 14 s on 16 vCPUs (Intel Xeon).", "Together these used 17 vCPU-minutes."]}}